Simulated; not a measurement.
{"formula": "Na2Tm2B2TeO10", "space_group": "P2_1/c", "property": "lattice thermal conductivity", "of": {"temperature_K": 600}, "method": {"name": "the phonons' Boltzmann equation with three-phonon, four-phonon and isotope scattering, and wave-like tunnelling between branches, on forces from r²SCAN", "program": "Our DFT code, phono3py 4.13 and FourPhonon 1.3, with our own scripts for the force constants", "known_error": "In our test of r²SCAN near 300 K on 7 crystals with such strongly damped phonons, it was typically a factor of 1.4 from the measured value, and mostly too low."}, "notes": ["The conductivity is a mean over directions, for the perfect lattice as it is at 0 K, whether or not that survives to this temperature.", "The force constants were fitted to the forces in 70 randomly displaced supercells, with Born charges found by perturbation theory in our DFT code with r²SCAN.", "The strongest bonds set the cubic forces' share, which says little of a loosely held atom.", "The carriers' medians are weighted by the heat that each mode carries, and that of the free path needn't be the product of the other two. These medians follow whichever modes still carry the heat, so more scattering can raise them.", "Branches are counted from the lowest at each wavevector.", "The phonons' mesh has 105 wavevectors, and a listed mode's share of the heat is that of all its equivalent wavevectors together. The modes nearest Γ also stand for the longer waves that the mesh misses, so their shares, and those of the lowest frequencies, depend on the mesh. The four-phonon rates are sampled at random, so the lifetime and share of a mode that is scattered mostly that way can be far off.", "Tunnelling between branches is in the conductivity, and is left out of the shares of the heat and of the medians.", "The 4f levels of Tm, which scatter phonons and hold heat in a real crystal, are left out.", "Wavevectors q are in the reciprocal axes of the conventional cell.", "Our tests of these vibrations against measurement had no crystal with a partly filled 4f shell in the core.", "The values leave out spin–orbit coupling.", "The remaining notes are on the crystal's structure and ground state.", "Tm is calculated as trivalent, with its 4f electrons held in the core, so their moment and levels are left out. Its PAW file is pslibrary's, regenerated with an added f projector that was set by agreement with VASP.", "Tm's empty 4f level may really lie below the conduction band, and narrow the gap.", "The gap in r²SCAN is usually too narrow, unless a real 4f level lies inside it.", "The ground state's values with spin–orbit coupling are our DFT code's without it, plus the changes that VASP finds in r²SCAN, since our DFT code can't add it with our PAW files that hold 4f electrons in the core."], "caution": "Some of these results are doubtful; see the notes after them.", "values": {"conductivity_W_per_m_K": 1.9, "conductivity_by_axis_W_per_m_K": {"a": 1.7, "b": 1.7, "c": 2.4}, "principal_conductivities_W_per_m_K": [1.6, 1.7, 2.4], "isotopically_pure_conductivity_W_per_m_K": 1.9, "conductivity_in_100_nm_grains_W_per_m_K": 1.7, "conductivity_by_axis_within_one_100_nm_grain_W_per_m_K": {"a": 1.4, "b": 1.5, "c": 2.1}, "frequency_below_which_heat_is_carried_in_100_nm_grains_cm-1": {"50%": 64, "90%": 394}, "percent_of_heat_by_the_lowest_three_branches_in_100_nm_grains": 67, "lattice_thermal_diffusivity_mm2_per_s": 0.61, "isochoric_heat_capacity_MJ_per_m3_K": 3.13, "heat_carriers": {"median_free_path_nm": 13, "median_speed_km_per_s": 2.7, "median_lifetime_ps": 3.8, "percent_of_heat_capacity_that_carries_half_the_heat": 0.59}, "frequency_below_which_heat_is_carried_cm-1": {"50%": 61, "90%": 275}, "percent_of_heat_by_frequency_cm-1": {"0 to 100": 83, "100 to 200": 6, "200 to 300": 1, "300 to 400": 1, "400 to 500": 2, "500 to 600": 0, "600 to 700": 3, "over 700": 2}, "percent_of_heat_by_branch": {"1": 30, "2": 26, "3": 16, "4": 3, "5": 7, "6": 1, "7 to 102": 17}, "modes_that_carry_the_most_heat": [{"branch": 3, "at": "q = (0, 0, 1/5)", "equivalent_wavevectors": 2, "frequency_cm-1": 62, "speed_km_per_s": 5.8, "lifetime_ps": 5.5, "percent_of_heat": 4.9}, {"branch": 1, "at": "q = (0, 1/3, 0)", "equivalent_wavevectors": 2, "frequency_cm-1": 32, "speed_km_per_s": 2.7, "lifetime_ps": 16, "percent_of_heat": 3.8}, {"branch": 1, "at": "q = (1/7, 0, −1/5)", "equivalent_wavevectors": 2, "frequency_cm-1": 32, "speed_km_per_s": 2.8, "lifetime_ps": 17, "percent_of_heat": 3.4}, {"branch": 1, "at": "q = (1/7, 0, 0)", "equivalent_wavevectors": 2, "frequency_cm-1": 20, "speed_km_per_s": 2.4, "lifetime_ps": 34, "percent_of_heat": 3.4}, {"branch": 2, "at": "q = (1/7, 0, 0)", "equivalent_wavevectors": 2, "frequency_cm-1": 24, "speed_km_per_s": 2.8, "lifetime_ps": 22, "percent_of_heat": 3.2}, {"branch": 3, "at": "q = (1/7, 0, −1/5)", "equivalent_wavevectors": 2, "frequency_cm-1": 69, "speed_km_per_s": 5.8, "lifetime_ps": 3.8, "percent_of_heat": 3.1}, {"branch": 1, "at": "q = (0, 1/3, 1/5)", "equivalent_wavevectors": 4, "frequency_cm-1": 41, "speed_km_per_s": 2.7, "lifetime_ps": 7.8, "percent_of_heat": 2.7}, {"branch": 1, "at": "q = (1/7, 1/3, 0)", "equivalent_wavevectors": 4, "frequency_cm-1": 37, "speed_km_per_s": 2.7, "lifetime_ps": 7.6, "percent_of_heat": 2.7}], "heat_capacity_weighted_anharmonic_linewidth_percent_of_frequency": 5.1, "cubic_forces_at_classical_thermal_displacements_percent_of_harmonic": 20, "four_phonon_percent_of_heat_carrying_phonons_scattering": 17, "tunnelling_percent_of_conductivity": 26}, "structure": {"cell": {"a": 6.253, "b": 9.816, "c": 6.658, "beta": 103.54}, "sites": [["Na", "4e", 0.4153, 0.1108, 0.83], ["Tm", "4e", 0.1264, 0.6664, 0.0225], ["B", "4e", 0.3373, 0.0999, 0.3725], ["Te", "2a", 0, 0, 0], ["O", "4e", 0.0041, 0.1516, 0.8211], ["O", "4e", 0.1621, 0.6168, 0.3623], ["O", "4e", 0.1959, 0.0611, 0.4904], ["O", "4e", 0.2915, 0.0629, 0.1614], ["O", "4e", 0.4778, 0.6715, 0.0521]], "relaxed_in": "r²SCAN", "starting_structure": "a measured one from the Crystallography Open Database"}, "ground_state": {"method": "r²SCAN", "program": "our DFT code", "energy_above_hull_meV_per_atom": 0, "magnetic_order_without_4f_moments": "none"}, "notes_on_the_results": {"notes": ["The direction of the lowest principal value lies 6° from the normal to b and c.", "The conductivity would be 18% higher without four-phonon scattering, and unchanged in the relaxation-time approximation.", "Our own correction for the longest sound waves, which phono3py's mesh samples poorly, gives 15% of the conductivity.", "The grains' walls are taken to scatter every phonon. The conductivity in grains includes 0.49 W/(m K) of tunnelling, which was calculated again with the walls' scattering added to the modes' widths. The values by axis within one grain include tunnelling.", "Tunnelling isn't calculated again for the mean values without four-phonon scattering and with one isotope of each element, but is held at 0.49 W/(m K).", "By the fitted force constants, the lowest optical mode at Γ is 72 cm⁻¹, with 39% of its kinetic energy on Na, 28% on Tm, 16% on Te and 15% on O; and the lowest mode of the waves that double the cell, at q = (1/2, 0, 0), is 46 cm⁻¹, moving the atoms mostly along c, with 55% of its kinetic energy on Tm, 20% on O and 19% on Te. A mode can be low because its atoms are heavy, so these shares needn't show which atom is held most loosely.", "At 600 K its phonons are strongly damped. Heat then also shifts their frequencies, which is left out, and can change the value by a third or more.", "A separate calculation of its harmonic spectrum, by frozen waves, found no imaginary mode at its own wavevectors."]}, "run_times": {"this_property": ["Drawing of randomly displaced supercells: 5 s on 4 vCPUs (AMD EPYC).", "Our DFT code, r²SCAN single point, 74 runs: from 9 s (102 atoms, 2 k-points) to 51 s (170 atoms, 4 k-points) on 16 vCPUs, summing to 27 min.", "Our DFT code, r²SCAN DFPT permittivity and Born charges with their ground state (34 atoms, 24 k-points, 32-point k-mesh for the field's response in a reduced basis): 4.3 min on 16 vCPUs (AMD EPYC).", "phono3py and FourPhonon, phonon Boltzmann transport with three-phonon scattering and randomly sampled four-phonon processes, after a fit of force constants to given forces (34 atoms, 105 three-phonon q-points): 9.3 min on 16 vCPUs (AMD EPYC).", "Together these used 11 vCPU-hours."]}}